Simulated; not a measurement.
{"formula": "BiCrWO6", "space_group": "P4_2nm", "property": "electric field gradients and quadrupole couplings", "method": {"name": "r²SCAN+U (U = 1 eV on Cr and 3 eV on W)", "program": "dft", "known_error": "In our tests on 74 crystals, none a known magnet or with a U, 83 quadrupole couplings lay typically 10% from the measured ones, but small ones can be far off, and in four salts with nearly degenerate d orbitals Fe's Mössbauer splittings were mostly 1.6 to 3 times too large."}, "notes": ["The gradients are for atoms at rest. Vzz is the tensor's principal value of largest size. A coupling is the size of eQVzz/h, for the isotope's tabulated quadrupole moment Q (Stone, IAEA, INDC(NDS)-0833, 2021, and for Bi arXiv:2503.19488). A site's number counts its element's sites in the structure's order. The gradients are calculated with harder PAW data than usual, which can change the gradients at elements other than Bi by about a tenth.", "Spin–orbit coupling is left out, which can move the gradients at and beside Bi and W. In our tests it moved some heavy elements' by next to nothing, and Bi's in Bi₂Se₃ by over half.", "The gradients are those of the magnetic state, whose order, uneven filling of the orbitals or slight distortion can give a site a gradient or an asymmetry that the structure's symmetry forbids. Where it makes a site's atoms differ, the largest is given. An NQR line leaves out the hyperfine field of that order, which would split it.", "The remaining notes are on the crystal's structure and ground state.", "In our tests on oxides, the gap in r²SCAN with a U missed measured ones by 0.5 eV on average, and was about as often too wide as too narrow.", "With spin–orbit coupling a gap in r²SCAN+U is usually too narrow, so it needn't be nearer the real one than the gap without.", "r²SCAN+U can choose the wrong magnetic order, or give one to a crystal that really has none."], "caution": "The crystal's structure or ground state is in some doubt; see the notes after the results.", "structure": {"cell": {"a": 4.826, "c": 9.546}, "sites": [["Bi", "2a", 0, 0, 0], ["Cr", "2a", 0, 0, 0.3264], ["W", "2a", 0, 0, 0.6625], ["O", "4c", 0.1691, 0.1691, 0.4958], ["O", "4c", 0.2074, 0.2074, 0.7929], ["O", "4c", 0.2154, 0.2154, 0.1778]], "relaxed_in": "r²SCAN+U (U = 1 eV on Cr and 3 eV on W)", "starting_structure": "a calculated one from the Alexandria database"}, "values": {"sites": {"Bi": {"Vzz_1e21_V_per_m2": -13.0, "asymmetry": 0.76, "Vzz_axis": "at right angles to c (towards a neighbouring O)", "isotope": "209Bi", "quadrupole_coupling_size_MHz": 132, "highest_NQR_line_MHz": 21.0}, "Cr": {"Vzz_1e21_V_per_m2": -1.65, "asymmetry": 0.46, "isotope": "53Cr", "quadrupole_coupling_size_MHz": 5.98, "highest_NQR_line_MHz": 3.1}, "W": {"Vzz_1e21_V_per_m2": 9.23, "asymmetry": 0.46}, "O1": {"Vzz_1e21_V_per_m2": -2.97, "asymmetry": 0.32, "isotope": "17O", "quadrupole_coupling_size_MHz": 1.84, "highest_NQR_line_MHz": 0.542}, "O2": {"Vzz_1e21_V_per_m2": -6.43, "asymmetry": 0.1, "isotope": "17O", "quadrupole_coupling_size_MHz": 3.98, "highest_NQR_line_MHz": 1.19}, "O3": {"Vzz_1e21_V_per_m2": -6.46, "asymmetry": 0.46, "isotope": "17O", "quadrupole_coupling_size_MHz": 4.0, "highest_NQR_line_MHz": 1.15}}}, "ground_state": {"method": "r²SCAN+U", "program": "dft", "energy_above_hull_meV_per_atom": 111, "magnetic_order": "antiferromagnetic"}, "notes_on_the_results": {"notes": ["By Löwdin's projections, Bi's p orbital along the axis of Vzz holds 0.52 electrons, and the two across it 0.50 each on average. These counts move charge from anions to cations, so they compare only between sites with like neighbours, and to about 0.03 electron. In our tests an imbalance of under 0.2 electron followed the gradient poorly.", "The remaining notes are on the crystal's structure and ground state.", "The ground state's band edges weren't searched for again with spin–orbit coupling, so its gap with that may be too wide."]}, "run_times": {"this_property": ["r²SCAN+U single point with electric field gradients (36 atoms, 100 k-points, spin-polarised, 800 eV cutoff): 66 s on 16 vCPUs (AMD EPYC).", "r²SCAN+U single point (36 atoms, 100 k-points, spin-polarised): 41 s on 16 vCPUs (AMD EPYC).", "Together these used 29 vCPU-minutes."]}}